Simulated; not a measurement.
{"series": "Ions by the loss of X from NiHX, in the gas", "what_changes": "the ligand X", "about": "These values are gathered from the members' own records, and the series may have further members that aren't given here. A pair of members is compared in the methods that have both. The methods disagree on it if two put it in opposite orders, each by more than any stated margin, and it's otherwise too close to tell if one is within that margin. Signs are counted likewise. A percentage is null where the mean size is within the margin. Agreement between methods doesn't show that they're right.", "quantities": [{"quantity": "the threshold at 0 K of dissociative attachment, with the electron on what is lost, in eV", "methods_and_checks": ["A threshold is the least energy that an electron has to bring for the parts at rest, with no barrier or resonance calculated, and a negative one means that the step gives out energy. Single points in PySCF, in a triple-zeta basis with diffuse functions (quadruple zeta for CCSD(T)), on ωB97X-D3(BJ) structures, with a shared spin–orbit shift and, unless the value is vertical, zero-point energy. A member may never have been made. Each ion has the lowest form that any start reached. Other isomers weren't searched for, and may lie lower. Thresholds of attachment aren't checked against measurements."], "members": [{"member": "e⁻ + NiCpH → NiH + Cp⁻ (X = Cp)", "note": "ωB97M-V is 0.41 eV from CCSD(T) for this value, so the main value is unsure. In the reference determinant of B2GP-PLYP-D3(BJ), NiH is a mixture of spins (⟨S²⟩ is 1.41, against 0.75 for a pure doublet), which makes B2GP-PLYP-D3(BJ) less sure.", "ωB97M-V": 0.93, "PBE0-D3(BJ)": 1.09, "r²SCAN-D4": 1.4, "B2GP-PLYP-D3(BJ)": 1.29, "CCSD(T)": 1.33}, {"member": "e⁻ + Ni(MeCp)H → NiH + MeCp⁻ (X = MeCp, methylcyclopentadienyl)", "note": "ωB97M-V is 0.41 eV from CCSD(T) for this value, so the main value is unsure. In the reference determinant of B2GP-PLYP-D3(BJ), NiH is a mixture of spins (⟨S²⟩ is 1.41, against 0.75 for a pure doublet), which makes B2GP-PLYP-D3(BJ) less sure.", "ωB97M-V": 1.04, "PBE0-D3(BJ)": 1.2, "r²SCAN-D4": 1.52, "B2GP-PLYP-D3(BJ)": 1.42, "CCSD(T)": 1.46}, {"member": "e⁻ + Ni(EtCp)H → NiH + EtCp⁻ (X = EtCp, ethylcyclopentadienyl)", "note": "ωB97M-V is 0.42 eV from CCSD(T) for this value, so the main value is unsure. In the reference determinant of B2GP-PLYP-D3(BJ), NiH is a mixture of spins (⟨S²⟩ is 1.41, against 0.75 for a pure doublet), which makes B2GP-PLYP-D3(BJ) less sure.", "ωB97M-V": 1.0, "PBE0-D3(BJ)": 1.15, "r²SCAN-D4": 1.47, "B2GP-PLYP-D3(BJ)": 1.36, "CCSD(T)": 1.42}, {"member": "e⁻ + NiH2 → NiH + H⁻ (X = H)", "note": "The methods disagree on the spin of NiH2: the singlet is lower in B2GP-PLYP-D3(BJ), by up to 0.54 eV. The relaxed NiH2 is taken as the triplet in every method. In the reference determinant of B2GP-PLYP-D3(BJ), NiH is a mixture of spins (⟨S²⟩ is 1.41, against 0.75 for a pure doublet), which makes B2GP-PLYP-D3(BJ) less sure.", "ωB97M-V": 1.19, "PBE0-D3(BJ)": 1.37, "r²SCAN-D4": 1.54, "B2GP-PLYP-D3(BJ)": 1.69, "CCSD(T)": 1.2}, {"member": "e⁻ + NiHF → NiH + F⁻ (X = F)", "note": "In the reference determinant of B2GP-PLYP-D3(BJ), NiH is a mixture of spins (⟨S²⟩ is 1.41, against 0.75 for a pure doublet), which makes B2GP-PLYP-D3(BJ) less sure.", "ωB97M-V": 0.94, "PBE0-D3(BJ)": 1.06, "r²SCAN-D4": 1.26, "B2GP-PLYP-D3(BJ)": 1.39, "CCSD(T)": 1.04}, {"member": "e⁻ + NiHCl → NiH + Cl⁻ (X = Cl)", "note": "In the reference determinant of B2GP-PLYP-D3(BJ), NiH is a mixture of spins (⟨S²⟩ is 1.41, against 0.75 for a pure doublet), which makes B2GP-PLYP-D3(BJ) less sure.", "ωB97M-V": -0.2, "PBE0-D3(BJ)": -0.04, "r²SCAN-D4": 0.13, "B2GP-PLYP-D3(BJ)": 0.26, "CCSD(T)": -0.15}, {"member": "e⁻ + NiHBr → NiH + Br⁻ (X = Br)", "note": "In the reference determinant of B2GP-PLYP-D3(BJ), NiH is a mixture of spins (⟨S²⟩ is 1.41, against 0.75 for a pure doublet), which makes B2GP-PLYP-D3(BJ) less sure.", "ωB97M-V": -0.48, "PBE0-D3(BJ)": -0.32, "r²SCAN-D4": -0.15, "B2GP-PLYP-D3(BJ)": -0.01, "CCSD(T)": -0.46}, {"member": "e⁻ + NiHI → NiH + I⁻ (X = I)", "note": "In r²SCAN-D4, NiHI slid away from the electronic state that it started in. In the reference determinant of B2GP-PLYP-D3(BJ), NiH is a mixture of spins (⟨S²⟩ is 1.41, against 0.75 for a pure doublet), which makes B2GP-PLYP-D3(BJ) less sure.", "ωB97M-V": -0.82, "PBE0-D3(BJ)": -0.63, "r²SCAN-D4": -0.42, "B2GP-PLYP-D3(BJ)": -0.33, "CCSD(T)": -0.8}, {"member": "e⁻ + NiH(acac) → NiH + acac⁻ (X = acac, acetylacetonato)", "note": "In the reference determinant of B2GP-PLYP-D3(BJ), NiH is a mixture of spins (⟨S²⟩ is 1.41, against 0.75 for a pure doublet), which makes B2GP-PLYP-D3(BJ) less sure.", "ωB97M-V": 0.73, "PBE0-D3(BJ)": 0.87, "r²SCAN-D4": 1.14, "B2GP-PLYP-D3(BJ)": 1.22}, {"member": "e⁻ + NiH(iPr-amd) → NiH + iPr-amd⁻ (X = iPr-amd, N,N'-diisopropylacetamidinato)", "note": "In the reference determinant of B2GP-PLYP-D3(BJ), NiH is a mixture of spins (⟨S²⟩ is 1.41, against 0.75 for a pure doublet), which makes B2GP-PLYP-D3(BJ) less sure.", "ωB97M-V": 1.06, "PBE0-D3(BJ)": 1.24, "r²SCAN-D4": 1.44, "B2GP-PLYP-D3(BJ)": 1.57}, {"member": "e⁻ + NiH(dmap) → NiH + dmap⁻ (X = dmap, 1-dimethylamino-2-propoxo)", "note": "In the reference determinant of B2GP-PLYP-D3(BJ), NiH is a mixture of spins (⟨S²⟩ is 1.41, against 0.75 for a pure doublet), which makes B2GP-PLYP-D3(BJ) less sure.", "ωB97M-V": 1.81, "PBE0-D3(BJ)": 1.92, "r²SCAN-D4": 2.19, "B2GP-PLYP-D3(BJ)": 2.34}, {"member": "e⁻ + NiH(dmamp) → NiH + dmamp⁻ (X = dmamp, 1-dimethylamino-2-methyl-2-propoxo)", "note": "In the reference determinant of B2GP-PLYP-D3(BJ), NiH is a mixture of spins (⟨S²⟩ is 1.41, against 0.75 for a pure doublet), which makes B2GP-PLYP-D3(BJ) less sure.", "ωB97M-V": 1.67, "PBE0-D3(BJ)": 1.8, "r²SCAN-D4": 2.05, "B2GP-PLYP-D3(BJ)": 2.2}], "agreement": {"margin": 0.05, "all methods": {"on_each_member's_sign": {"agree": 10, "disagree": 1, "too_close_to_tell": 1}, "on_each_pair's_order": {"agree": 56, "disagree": 5, "too_close_to_tell": 5}}, "PBE0-D3(BJ) against ωB97M-V": {"on_each_member's_sign": {"agree": 11, "disagree": 0, "too_close_to_tell": 1}, "on_each_pair's_order": {"agree": 63, "disagree": 0, "too_close_to_tell": 3}, "mean_difference": 0.153, "mean_absolute_difference_as_percent_of_the_mean_size": 15.5, "mean_absolute_difference_in_changes_between_members_as_percent_of_their_mean_size": 3.2}, "r²SCAN-D4 against ωB97M-V": {"on_each_member's_sign": {"agree": 11, "disagree": 1}, "on_each_pair's_order": {"agree": 60, "disagree": 0, "too_close_to_tell": 6}, "mean_difference": 0.392, "mean_absolute_difference_as_percent_of_the_mean_size": 39.6, "mean_absolute_difference_in_changes_between_members_as_percent_of_their_mean_size": 7.3}, "B2GP-PLYP-D3(BJ) against ωB97M-V": {"on_each_member's_sign": {"agree": 10, "disagree": 1, "too_close_to_tell": 1}, "on_each_pair's_order": {"agree": 61, "disagree": 0, "too_close_to_tell": 5}, "mean_difference": 0.461, "mean_absolute_difference_as_percent_of_the_mean_size": 46.6, "mean_absolute_difference_in_changes_between_members_as_percent_of_their_mean_size": 7.8}, "CCSD(T) against ωB97M-V": {"on_each_member's_sign": {"agree": 8, "disagree": 0}, "on_each_pair's_order": {"agree": 23, "disagree": 3, "too_close_to_tell": 2}, "mean_difference": 0.18, "mean_absolute_difference_as_percent_of_the_mean_size": 21.8, "mean_absolute_difference_in_changes_between_members_as_percent_of_their_mean_size": 24.0}}}, {"quantity": "the threshold at 0 K of dissociative ionisation, in eV", "methods_and_checks": ["A threshold is the least energy that an electron has to bring for the parts at rest, with no barrier or resonance calculated, and a negative one means that the step gives out energy. Single points in PySCF, in a triple-zeta basis with diffuse functions (quadruple zeta for CCSD(T)), on ωB97X-D3(BJ) structures, with a shared spin–orbit shift and, unless the value is vertical, zero-point energy. A member may never have been made. Each ion has the lowest form that any start reached. Other isomers weren't searched for, and may lie lower. The check that follows covers only the members that are marked as within it. On 16 measured thresholds of dissociative ionisation (of halomethanes, three hydrides and three carbonyls), ωB97M-V is off by a mean of 0.25 eV (2.1%), which passes the limit of 3% that was set beforehand, as do its trends."], "members": [{"member": "e⁻ + NiCpH → NiH⁺ + Cp + 2 e⁻ (X = Cp)", "note": "ωB97M-V is 0.44 eV from CCSD(T) for this value, so the main value is unsure.", "ωB97M-V": 11.29, "PBE0-D3(BJ)": 11.31, "r²SCAN-D4": 11.62, "B2GP-PLYP-D3(BJ)": 11.27, "CCSD(T)": 11.74}, {"member": "e⁻ + Ni(MeCp)H → NiH⁺ + MeCp + 2 e⁻ (X = MeCp, methylcyclopentadienyl)", "note": "ωB97M-V is 0.48 eV from CCSD(T) for this value, so the main value is unsure.", "ωB97M-V": 11.23, "PBE0-D3(BJ)": 11.24, "r²SCAN-D4": 11.56, "B2GP-PLYP-D3(BJ)": 11.21, "CCSD(T)": 11.7}, {"member": "e⁻ + Ni(EtCp)H → NiH⁺ + EtCp + 2 e⁻ (X = EtCp, ethylcyclopentadienyl)", "note": "ωB97M-V is 0.48 eV from CCSD(T) for this value, so the main value is unsure.", "ωB97M-V": 11.25, "PBE0-D3(BJ)": 11.26, "r²SCAN-D4": 11.58, "B2GP-PLYP-D3(BJ)": 11.23, "CCSD(T)": 11.74}, {"member": "e⁻ + NiH2 → NiH⁺ + H + 2 e⁻ (X = H)", "note": "The methods disagree on the spin of NiH2: the singlet is lower in B2GP-PLYP-D3(BJ), by up to 0.54 eV. The relaxed NiH2 is taken as the triplet in every method.", "ωB97M-V": 10.54, "PBE0-D3(BJ)": 10.45, "r²SCAN-D4": 10.75, "B2GP-PLYP-D3(BJ)": 10.34, "CCSD(T)": 10.51}, {"member": "e⁻ + NiHF → NiH⁺ + F + 2 e⁻ (X = F)", "ωB97M-V": 12.86, "PBE0-D3(BJ)": 12.77, "r²SCAN-D4": 13.09, "B2GP-PLYP-D3(BJ)": 12.89, "CCSD(T)": 12.97}, {"member": "e⁻ + NiHCl → NiH⁺ + Cl + 2 e⁻ (X = Cl)", "ωB97M-V": 11.96, "PBE0-D3(BJ)": 11.97, "r²SCAN-D4": 12.24, "B2GP-PLYP-D3(BJ)": 11.91, "CCSD(T)": 11.97}, {"member": "e⁻ + NiHBr → NiH⁺ + Br + 2 e⁻ (X = Br)", "ωB97M-V": 11.33, "PBE0-D3(BJ)": 11.44, "r²SCAN-D4": 11.72, "B2GP-PLYP-D3(BJ)": 11.36, "CCSD(T)": 11.39}, {"member": "e⁻ + NiHI → NiH⁺ + I + 2 e⁻ (X = I)", "note": "In r²SCAN-D4, NiHI slid away from the electronic state that it started in.", "ωB97M-V": 10.69, "PBE0-D3(BJ)": 10.83, "r²SCAN-D4": 11.12, "B2GP-PLYP-D3(BJ)": 10.72, "CCSD(T)": 10.73}, {"member": "e⁻ + NiH(acac) → NiH⁺ + acac + 2 e⁻ (X = acac, acetylacetonato)", "ωB97M-V": 12.03, "PBE0-D3(BJ)": 12.05, "r²SCAN-D4": 12.39, "B2GP-PLYP-D3(BJ)": 12.17}, {"member": "e⁻ + NiH(iPr-amd) → NiH⁺ + iPr-amd + 2 e⁻ (X = iPr-amd, N,N'-diisopropylacetamidinato)", "ωB97M-V": 11.54, "PBE0-D3(BJ)": 11.51, "r²SCAN-D4": 11.76, "B2GP-PLYP-D3(BJ)": 11.7}, {"member": "e⁻ + NiH(dmap) → NiH⁺ + dmap + 2 e⁻ (X = dmap, 1-dimethylamino-2-propoxo)", "ωB97M-V": 12.2, "PBE0-D3(BJ)": 12.04, "r²SCAN-D4": 12.29, "B2GP-PLYP-D3(BJ)": 12.37}, {"member": "e⁻ + NiH(dmamp) → NiH⁺ + dmamp + 2 e⁻ (X = dmamp, 1-dimethylamino-2-methyl-2-propoxo)", "ωB97M-V": 12.19, "PBE0-D3(BJ)": 12.03, "r²SCAN-D4": 12.27, "B2GP-PLYP-D3(BJ)": 12.37}], "agreement": {"margin": 0.05, "all methods": {"on_each_member's_sign": {"agree": 12, "disagree": 0}, "on_each_pair's_order": {"agree": 54, "disagree": 5, "too_close_to_tell": 7}}, "PBE0-D3(BJ) against ωB97M-V": {"on_each_member's_sign": {"agree": 12, "disagree": 0}, "on_each_pair's_order": {"agree": 60, "disagree": 0, "too_close_to_tell": 6}, "mean_difference": -0.0175, "mean_absolute_difference_as_percent_of_the_mean_size": 0.6, "mean_absolute_difference_in_changes_between_members_as_percent_of_their_mean_size": 13.8}, "r²SCAN-D4 against ωB97M-V": {"on_each_member's_sign": {"agree": 12, "disagree": 0}, "on_each_pair's_order": {"agree": 57, "disagree": 2, "too_close_to_tell": 7}, "mean_difference": 0.273, "mean_absolute_difference_as_percent_of_the_mean_size": 2.4, "mean_absolute_difference_in_changes_between_members_as_percent_of_their_mean_size": 16.4}, "B2GP-PLYP-D3(BJ) against ωB97M-V": {"on_each_member's_sign": {"agree": 12, "disagree": 0}, "on_each_pair's_order": {"agree": 62, "disagree": 0, "too_close_to_tell": 4}, "mean_difference": 0.0358, "mean_absolute_difference_as_percent_of_the_mean_size": 0.8, "mean_absolute_difference_in_changes_between_members_as_percent_of_their_mean_size": 16.1}, "CCSD(T) against ωB97M-V": {"on_each_member's_sign": {"agree": 8, "disagree": 0}, "on_each_pair's_order": {"agree": 22, "disagree": 2, "too_close_to_tell": 4}, "mean_difference": 0.2, "mean_absolute_difference_as_percent_of_the_mean_size": 1.8, "mean_absolute_difference_in_changes_between_members_as_percent_of_their_mean_size": 31.5}}}, {"quantity": "the threshold at 0 K of dissociative attachment, with the electron on what remains, in eV", "methods_and_checks": ["A threshold is the least energy that an electron has to bring for the parts at rest, with no barrier or resonance calculated, and a negative one means that the step gives out energy. Single points in PySCF, in a triple-zeta basis with diffuse functions (quadruple zeta for CCSD(T)), on ωB97X-D3(BJ) structures, with a shared spin–orbit shift and, unless the value is vertical, zero-point energy. A member may never have been made. Each ion has the lowest form that any start reached. Other isomers weren't searched for, and may lie lower. Thresholds of attachment aren't checked against measurements."], "members": [{"member": "e⁻ + NiCpH → NiH⁻ + Cp (X = Cp)", "note": "The methods disagree on the spin of NiH⁻: the singlet is lower in B2GP-PLYP-D3(BJ), by up to 0.58 eV. The relaxed NiH⁻ is taken as the triplet in every method.", "ωB97M-V": 2.37, "PBE0-D3(BJ)": 2.35, "r²SCAN-D4": 2.48, "B2GP-PLYP-D3(BJ)": 2.75, "CCSD(T)": 2.71}, {"member": "e⁻ + Ni(MeCp)H → NiH⁻ + MeCp (X = MeCp, methylcyclopentadienyl)", "note": "The methods disagree on the spin of NiH⁻: the singlet is lower in B2GP-PLYP-D3(BJ), by up to 0.58 eV. The relaxed NiH⁻ is taken as the triplet in every method. ωB97M-V is 0.38 eV from CCSD(T) for this value, so the main value is unsure.", "ωB97M-V": 2.3, "PBE0-D3(BJ)": 2.27, "r²SCAN-D4": 2.42, "B2GP-PLYP-D3(BJ)": 2.69, "CCSD(T)": 2.68}, {"member": "e⁻ + Ni(EtCp)H → NiH⁻ + EtCp (X = EtCp, ethylcyclopentadienyl)", "note": "The methods disagree on the spin of NiH⁻: the singlet is lower in B2GP-PLYP-D3(BJ), by up to 0.58 eV. The relaxed NiH⁻ is taken as the triplet in every method. ωB97M-V is 0.39 eV from CCSD(T) for this value, so the main value is unsure.", "ωB97M-V": 2.32, "PBE0-D3(BJ)": 2.29, "r²SCAN-D4": 2.43, "B2GP-PLYP-D3(BJ)": 2.71, "CCSD(T)": 2.72}, {"member": "e⁻ + NiH2 → NiH⁻ + H (X = H)", "note": "The methods disagree on the spin of NiH2: the singlet is lower in B2GP-PLYP-D3(BJ), by up to 0.54 eV. The relaxed NiH2 is taken as the triplet in every method. The methods disagree on the spin of NiH⁻: the singlet is lower in B2GP-PLYP-D3(BJ), by up to 0.58 eV. The relaxed NiH⁻ is taken as the triplet in every method.", "ωB97M-V": 1.61, "PBE0-D3(BJ)": 1.49, "r²SCAN-D4": 1.61, "B2GP-PLYP-D3(BJ)": 1.82, "CCSD(T)": 1.49}, {"member": "e⁻ + NiHF → NiH⁻ + F (X = F)", "note": "The methods disagree on the spin of NiH⁻: the singlet is lower in B2GP-PLYP-D3(BJ), by up to 0.58 eV. The relaxed NiH⁻ is taken as the triplet in every method.", "ωB97M-V": 3.93, "PBE0-D3(BJ)": 3.81, "r²SCAN-D4": 3.94, "B2GP-PLYP-D3(BJ)": 4.37, "CCSD(T)": 3.95}, {"member": "e⁻ + NiHCl → NiH⁻ + Cl (X = Cl)", "note": "The methods disagree on the spin of NiH⁻: the singlet is lower in B2GP-PLYP-D3(BJ), by up to 0.58 eV. The relaxed NiH⁻ is taken as the triplet in every method.", "ωB97M-V": 3.04, "PBE0-D3(BJ)": 3.01, "r²SCAN-D4": 3.09, "B2GP-PLYP-D3(BJ)": 3.39, "CCSD(T)": 2.94}, {"member": "e⁻ + NiHBr → NiH⁻ + Br (X = Br)", "note": "The methods disagree on the spin of NiH⁻: the singlet is lower in B2GP-PLYP-D3(BJ), by up to 0.58 eV. The relaxed NiH⁻ is taken as the triplet in every method.", "ωB97M-V": 2.4, "PBE0-D3(BJ)": 2.47, "r²SCAN-D4": 2.57, "B2GP-PLYP-D3(BJ)": 2.84, "CCSD(T)": 2.37}, {"member": "e⁻ + NiHI → NiH⁻ + I (X = I)", "note": "The methods disagree on the spin of NiH⁻: the singlet is lower in B2GP-PLYP-D3(BJ), by up to 0.58 eV. The relaxed NiH⁻ is taken as the triplet in every method. In r²SCAN-D4, NiHI slid away from the electronic state that it started in.", "ωB97M-V": 1.76, "PBE0-D3(BJ)": 1.87, "r²SCAN-D4": 1.97, "B2GP-PLYP-D3(BJ)": 2.2, "CCSD(T)": 1.71}, {"member": "e⁻ + NiH(acac) → NiH⁻ + acac (X = acac, acetylacetonato)", "note": "The methods disagree on the spin of NiH⁻: the singlet is lower in B2GP-PLYP-D3(BJ), by up to 0.58 eV. The relaxed NiH⁻ is taken as the triplet in every method.", "ωB97M-V": 3.1, "PBE0-D3(BJ)": 3.08, "r²SCAN-D4": 3.24, "B2GP-PLYP-D3(BJ)": 3.65}, {"member": "e⁻ + NiH(iPr-amd) → NiH⁻ + iPr-amd (X = iPr-amd, N,N'-diisopropylacetamidinato)", "note": "The methods disagree on the spin of NiH⁻: the singlet is lower in B2GP-PLYP-D3(BJ), by up to 0.58 eV. The relaxed NiH⁻ is taken as the triplet in every method.", "ωB97M-V": 2.61, "PBE0-D3(BJ)": 2.55, "r²SCAN-D4": 2.62, "B2GP-PLYP-D3(BJ)": 3.18}, {"member": "e⁻ + NiH(dmap) → NiH⁻ + dmap (X = dmap, 1-dimethylamino-2-propoxo)", "note": "The methods disagree on the spin of NiH⁻: the singlet is lower in B2GP-PLYP-D3(BJ), by up to 0.58 eV. The relaxed NiH⁻ is taken as the triplet in every method.", "ωB97M-V": 3.27, "PBE0-D3(BJ)": 3.07, "r²SCAN-D4": 3.14, "B2GP-PLYP-D3(BJ)": 3.85}, {"member": "e⁻ + NiH(dmamp) → NiH⁻ + dmamp (X = dmamp, 1-dimethylamino-2-methyl-2-propoxo)", "note": "The methods disagree on the spin of NiH⁻: the singlet is lower in B2GP-PLYP-D3(BJ), by up to 0.58 eV. The relaxed NiH⁻ is taken as the triplet in every method.", "ωB97M-V": 3.26, "PBE0-D3(BJ)": 3.06, "r²SCAN-D4": 3.13, "B2GP-PLYP-D3(BJ)": 3.85}], "agreement": {"margin": 0.05, "all methods": {"on_each_member's_sign": {"agree": 12, "disagree": 0}, "on_each_pair's_order": {"agree": 54, "disagree": 5, "too_close_to_tell": 7}}, "PBE0-D3(BJ) against ωB97M-V": {"on_each_member's_sign": {"agree": 12, "disagree": 0}, "on_each_pair's_order": {"agree": 59, "disagree": 0, "too_close_to_tell": 7}, "mean_difference": -0.0542, "mean_absolute_difference_as_percent_of_the_mean_size": 3.2, "mean_absolute_difference_in_changes_between_members_as_percent_of_their_mean_size": 13.7}, "r²SCAN-D4 against ωB97M-V": {"on_each_member's_sign": {"agree": 12, "disagree": 0}, "on_each_pair's_order": {"agree": 57, "disagree": 2, "too_close_to_tell": 7}, "mean_difference": 0.0558, "mean_absolute_difference_as_percent_of_the_mean_size": 3.7, "mean_absolute_difference_in_changes_between_members_as_percent_of_their_mean_size": 16.0}, "B2GP-PLYP-D3(BJ) against ωB97M-V": {"on_each_member's_sign": {"agree": 12, "disagree": 0}, "on_each_pair's_order": {"agree": 62, "disagree": 0, "too_close_to_tell": 4}, "mean_difference": 0.444, "mean_absolute_difference_as_percent_of_the_mean_size": 16.7, "mean_absolute_difference_in_changes_between_members_as_percent_of_their_mean_size": 16.4}, "CCSD(T) against ωB97M-V": {"on_each_member's_sign": {"agree": 8, "disagree": 0}, "on_each_pair's_order": {"agree": 22, "disagree": 2, "too_close_to_tell": 4}, "mean_difference": 0.105, "mean_absolute_difference_as_percent_of_the_mean_size": 7.3, "mean_absolute_difference_in_changes_between_members_as_percent_of_their_mean_size": 31.6}}}]}